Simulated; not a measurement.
{"material": "amorphous Si₂N₂O", "defect": "interstitial Cl", "method": "These results are calculated by density functional theory, in the hybrid HSE06 unless a key names another functional. The film is modelled by 6 periodic cells, with no surface, which were chosen from 32 for a low energy, a wide gap and few dangling bonds. First the learned potential PET-MAD-S 1.6 quenched 1 from the melt at about 60 K/ps, with springs to keep hot anions from pairing; learned NEP potentials quenched 5 from the melt at about 4 K/ps and a chosen density, with springs against gas molecules, and the learned PET-MAD-S 1.6 annealed those. r²SCAN then aged each by keeping whichever of over 100 local disturbances lowered it, and r²SCAN+rVV10 relaxed it to zero stress. Plain r²SCAN then relaxed its atoms once more. Each site is a random hollow of a cell. The film only relaxes about the defect, and isn't melted or annealed with it, so an impurity that was there during growth may be bonded otherwise. The search can move the defect by a bond or more, and to another place at each charge. Our plane-wave PAW DFT code relaxed each charge at fixed volume and spin, first in r²SCAN (500 eV) from distorted starts and from the neighbouring charges' structures, and then in HSE06 (450 eV) from the best of those, at the k-point (¼, ¼, ¼), with Γ too for the band edges. Spin–orbit coupling and zero-point motion are left out. Charged cells have Kumagai and Oba's correction, and vertical levels that of Gake et al., both in our own code, with the film's dielectric constants from perturbation theory in r²SCAN, at Γ in one to three of its cells.", "known_error": "In our tests, mostly on vacancies, H and main-group guests in oxides and nitrides, a site's thermodynamic level in HSE06 moved by 0.05 eV in VASP at the same structures (root mean square), by 0.2 in a cell four times as large, and by 0.2 with 60% more starts, which moved a mean of six sites by 0.1. Most hardly moved, and a few by 1 eV or more. Those starts moved HSE06's vertical levels by 0.4 eV, and formation energies in both HSE06 and r²SCAN by 0.2, apart from two sites in Si₃N₄. Where we compared them, HSE06's gaps of such cells lay from about 1.5 eV under measured ones (SiO₂ and AlN) to about 1 over (Nb₂O₅), so whether a level near an edge is in a real film's gap isn't settled.", "check_against_measurements": "We found no measured level of an identified defect in an amorphous nitride. In HSE06, eleven vertical levels in amorphous oxides were 0.9 eV from measured absorption, photoemission and detrapping energies (root mean square), which misses our bar of 0.6, though an absorption also has the attraction that these leave out. The error in a change was 1.2 eV, against 2.1 for predicting none. HSE06's thermodynamic levels in two silicate glasses failed against redox potentials in melts: under 80% of pairs were in order, and changes were worse than predicting none. A melt compensates each charge and these cells don't, and the errors follow the defect's charge, by about 1 eV for each unit.", "definitions": "A level is the Fermi level at which two relaxed charges are equal in energy, whatever barrier lies between them. A vertical level keeps the atoms of its first charge, and has no attraction between electron and hole. Each method's edges are its own highest filled and lowest empty levels of the same cell with nothing added. They can be tail states, and they and the film's own traps can lie on the miscoordinated atoms that a fast quench leaves. U is the level at which a charge gains an electron less that at which it loses one. It is given only at sites where every carrier is on or beside the defect, so its mean needn't be the difference of the mean levels. A carrier counts as spread if under about half of it lies in a sphere of 15 atoms' volume. So small a cell can't hold a shallow, hydrogen-like state. A state with no unpaired electron is spin-restricted. Each method has its own state of each charge, which is the lowest that it found, except that one with a spread carrier has to be 0.7 eV lower to count, and one with a carrier trapped elsewhere 0.5 eV. Charges that weren't tried can be lower, as the film itself can trap further carriers. A bond is any contact within 0.45 Å of the covalent radii's sum that no third atom bridges at over 80°. Formation energies have the Fermi level at the method's own valence edge, and exchange atoms with Cl₂ molecules. They leave out what the glass itself gained, where undoing the defect shows a gain. An atom's spin or share is that in its Voronoi cell.", "charges_tried": ["+1", "0", "−1"], "site": "5 of 6", "place_angstrom": [4.75, 5.91, -0.04], "the_host_cells_atoms_by_number_of_bonds_in_r2scan": {"N": {"2": 1, "3": 41, "4": 2}, "O": {"2": 22}, "Si": {"4": 43, "5": 1}}, "structure_before_relaxing_made_from_the_r2scan_host": {"lattice_angstrom": [[11.337, 0.254, -0.166], [0.25, 10.984, -0.148], [-0.163, -0.148, 10.613]], "positions_angstrom": {"N1": [8.77, 9.13, 2.86], "N2": [8.17, 6.69, 4.06], "N3": [2.21, 6.44, 2.21], "N4": [10.74, 3.15, 1.56], "N5": [10.92, 9.67, 0.27], "N6": [0.51, 2.91, 10.1], "N7": [9.17, 7.46, 9.51], "N8": [11.46, 5.09, 3.51], "N9": [9.17, 4.62, 10.14], "N10": [5.64, 9.97, 2.73], "N11": [2.77, 4.83, 10.33], "N12": [8.68, 7.69, 6.68], "N13": [3.48, 1.18, 2.65], "N14": [6.34, 8.63, 5.38], "N15": [10.79, 10.63, 2.88], "N16": [7.32, 0.22, 6.13], "N17": [9.13, 4.55, 5.44], "N18": [8.39, 0.29, 0.86], "N19": [7.36, 4.24, 8.06], "N20": [2.13, 9.41, 2.17], "N21": [6.39, 2.25, 1.66], "N22": [6.63, 4.73, 0.22], "N23": [3.69, 10.61, 0.24], "N24": [2.83, 3.4, 8.26], "N25": [6.66, 5.74, 5.85], "N26": [4.66, 9.15, 8.93], "N27": [-0.02, 8.02, 7.86], "N28": [7.24, 9.33, 8.19], "N29": [7.6, 2.59, 5.81], "N30": [10.2, 1.32, 5.37], "N31": [10.31, 1.21, 9.96], "N32": [4.44, 4.2, 2.03], "N33": [9.78, 2.94, 7.61], "N34": [3.45, 2.3, 0.21], "N35": [5.73, 0.41, 10.11], "N36": [-0.3, 5.66, 1.09], "N37": [4.19, 8.08, 0.94], "N38": [4.15, 10.43, 4.59], "N39": [1.0, 0.55, 1.45], "N40": [5.65, 1.64, 4.31], "N41": [7.08, 4.03, 3.27], "N42": [8.21, 1.09, 3.54], "N43": [3.41, 0.74, 8.56], "N44": [2.04, 3.66, 2.07], "O45": [8.64, 6.83, 1.38], "O46": [0.62, 1.98, 3.82], "O47": [2.84, 9.79, 6.75], "O48": [6.75, 6.8, 8.35], "O49": [4.02, 7.91, 3.65], "O50": [6.67, 9.06, 0.22], "O51": [5.06, 2.29, 6.97], "O52": [0.52, 1.46, 7.72], "O53": [2.27, 8.54, 9.3], "O54": [2.73, 1.44, 6.12], "O55": [5.36, 10.58, 6.89], "O56": [0.43, 7.13, 10.02], "O57": [11.25, 7.84, 2.88], "O58": [0.29, 3.57, 5.98], "O59": [11.05, 6.5, 5.73], "O60": [10.46, 8.98, 5.14], "O61": [1.41, 10.69, 4.75], "O62": [4.72, 5.31, 7.98], "O63": [9.66, 9.9, 8.8], "O64": [2.25, 6.2, 8.05], "O65": [7.69, 2.3, 9.94], "O66": [6.42, 7.59, 2.35], "Si67": [3.5, 2.73, 1.89], "Si68": [10.39, 7.86, 6.36], "Si69": [8.01, 7.57, 2.63], "Si70": [0.58, 3.35, 2.93], "Si71": [7.11, 1.43, 0.35], "Si72": [10.76, 5.04, 5.11], "Si73": [2.3, 3.22, 9.9], "Si74": [8.93, 10.81, 2.35], "Si75": [6.29, 5.47, 7.53], "Si76": [9.74, 10.73, 10.17], "Si77": [7.59, 3.95, 9.79], "Si78": [2.58, -0.01, 1.77], "Si79": [4.69, 0.44, 3.59], "Si80": [3.08, 7.94, 2.29], "Si81": [6.16, 4.05, 1.64], "Si82": [10.33, 8.99, 3.55], "Si83": [6.17, 1.63, 5.98], "Si84": [8.44, 3.68, 6.85], "Si85": [0.15, 1.75, 0.7], "Si86": [1.32, 7.36, 8.69], "Si87": [10.75, 4.36, 0.34], "Si88": [8.49, 1.17, 5.27], "Si89": [0.49, 6.15, 2.53], "Si90": [9.52, 6.41, 0.11], "Si91": [6.78, 9.85, 6.6], "Si92": [10.94, 2.48, 6.42], "Si93": [6.19, 9.74, 9.46], "Si94": [2.82, 10.85, 5.51], "Si95": [10.83, 2.22, 8.73], "Si96": [7.42, 7.27, 5.51], "Si97": [6.92, 2.29, 3.3], "Si98": [4.01, 0.77, 10.15], "Si99": [7.69, 5.04, 4.53], "Si100": [-0.05, 0.58, 4.32], "Si101": [3.54, 8.89, 10.19], "Si102": [3.5, 2.04, 7.45], "Si103": [8.02, 7.8, 8.29], "Si104": [5.09, 9.05, 4.19], "Si105": [0.59, 9.96, 1.65], "Si106": [10.56, 8.5, 9.36], "Si107": [3.0, 5.06, 1.48], "Si108": [4.04, 10.19, 7.76], "Si109": [3.27, 5.05, 8.63], "Si110": [5.71, 8.76, 1.49], "Cl111": [4.75, 5.91, -0.04]}}, "gap_in_hse06_ev": 4.71, "gap_in_r2scan_ev": 3.81, "levels": [{"charges": "+1/0", "above_valence_edge_in_hse06_ev": 2.5, "below_conduction_edge_in_hse06_ev": 2.21, "above_valence_edge_in_r2scan_ev": 1.7}, {"charges": "0/−1", "above_valence_edge_in_hse06_ev": 1.1, "below_conduction_edge_in_hse06_ev": 3.61, "above_valence_edge_in_r2scan_ev": 0.55}, {"charges": "+1/−1", "above_valence_edge_in_hse06_ev": 1.8, "below_conduction_edge_in_hse06_ev": 2.91, "above_valence_edge_in_r2scan_ev": 1.13}], "vertical_levels": [{"from_charge": "0", "to_charge": "+1", "above_valence_edge_in_hse06_ev": -0.82, "below_conduction_edge_in_hse06_ev": 5.53, "notes_on_hse06": ["Here it lies within the valence band."]}, {"from_charge": "0", "to_charge": "−1", "above_valence_edge_in_hse06_ev": 2.9, "below_conduction_edge_in_hse06_ev": 1.81}], "u_by_charge_in_hse06_ev": {"0": -1.4}, "states_in_hse06": [{"charge": "+1", "unpaired_electrons": 0, "carriers": "on or beside the defect", "lowest_of_the_charges_tried_at_fermi_levels": "below 1.80 eV", "formation_energy_in_hse06_ev": -0.97, "formation_energy_in_r2scan_ev": -0.47, "correction_included_in_hse06_ev": 0.44, "bonds_of_the_added_Cl": "N at 1.71 Å", "new_bonds_between_anions": ["N22–Cl111 at 1.71 Å"], "unpaired_electrons_tried_in_either_method": [0, 2], "starts": {"HSE06": 1, "r²SCAN": 23}, "largest_force_ev_per_angstrom": 0.018, "relaxed_positions_of_atoms_that_moved_over_0.15_angstrom": {"N22": [6.59, 4.57, 0.23], "Si81": [6.11, 3.93, 1.77], "Cl111": [5.79, 6.07, 0.13]}}, {"charge": "0", "unpaired_electrons": 1, "carriers": "on or beside the defect", "formation_energy_in_hse06_ev": 1.53, "formation_energy_in_r2scan_ev": 1.23, "bonds_of_the_added_Cl": "Si at 2.25 Å", "atoms_with_most_spin": [{"atom": "N22", "spin": 0.6, "from_the_added_atom_angstrom": 2.3, "bonds": "Si at 1.69, Si at 1.70 Å"}, {"atom": "Cl111", "spin": 0.28}], "unpaired_electrons_tried_in_either_method": [1], "starts": {"HSE06": 1, "r²SCAN": 23}, "largest_force_ev_per_angstrom": 0.028, "relaxed_positions_of_atoms_that_moved_over_0.15_angstrom": {"N11": [2.55, 4.82, 10.38], "N22": [6.75, 4.61, 0.28], "N37": [4.16, 8.21, 1.03], "O48": [6.76, 6.79, 8.16], "O62": [4.68, 5.2, 7.56], "O64": [2.39, 6.27, 8.16], "Si75": [6.26, 5.45, 7.38], "Si109": [3.45, 5.13, 8.72], "Cl111": [5.16, 6.11, -0.47]}}, {"charge": "−1", "unpaired_electrons": 0, "lowest_of_the_charges_tried_at_fermi_levels": "above 1.80 eV", "formation_energy_in_hse06_ev": 2.63, "formation_energy_in_r2scan_ev": 1.78, "correction_included_in_hse06_ev": 0.03, "bonds_of_the_added_Cl": "Si at 2.02 Å", "unpaired_electrons_tried_in_either_method": [0], "starts": {"HSE06": 1, "r²SCAN": 12}, "largest_force_ev_per_angstrom": 0.024, "relaxed_positions_of_atoms_that_moved_over_0.15_angstrom": {"N4": [11.13, 3.33, 1.41], "N6": [0.58, 2.63, 9.85], "N9": [9.51, 4.61, 10.06], "N11": [1.74, 4.52, 10.84], "N22": [6.97, 4.73, 0.25], "N24": [2.95, 3.48, 8.32], "N25": [6.8, 5.72, 5.74], "N32": [4.5, 4.26, 1.86], "N36": [-0.35, 5.82, 1.22], "N44": [2.3, 3.61, 2.65], "O52": [0.46, 1.25, 7.59], "O57": [11.29, 7.89, 3.03], "O62": [4.75, 5.19, 7.26], "O64": [2.21, 6.14, 7.9], "Si75": [6.38, 5.42, 7.36], "Si77": [7.88, 3.95, 9.78], "Si87": [11.35, 4.6, 0.2], "Si95": [10.82, 2.03, 8.65], "Si107": [2.85, 4.99, 1.7], "Si109": [3.46, 5.12, 8.21], "Cl111": [4.43, 5.96, -0.68]}}]}